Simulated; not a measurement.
{"formula": "Rh2InSn2", "space_group": "Pmmn", "property": "Mössbauer parameters", "of": {"nucleus": "119Sn"}, "method": {"name": "r²SCAN", "program": "dft", "known_error": "In our tests its isomer shifts missed 27 measured ones by 0.12 mm/s on average, and its splittings were typically a quarter off, and too large for tin(II)."}, "notes": ["The parameters are for atoms at rest. Velocities are for the γ ray of 23.87 keV. The splitting has the sign of eQVzz, for the excited level's tabulated quadrupole moment Q of −132 mb (Stone, IAEA, INDC(NDS)-0833, 2021). A site's number counts its element's sites in the structure's order.", "The isomer shift is against CaSnO₃ or SnO₂, from the density at the nucleus by a straight line that is fitted to the measured shifts of 27 sites. How well it ranks similar crystals hasn't been tested.", "Spin–orbit coupling is left out, which can move the gradients at and beside In and Sn. In our tests it moved some heavy elements' by next to nothing, and Bi's in Bi₂Se₃ by over half."], "values": {"sites": {"Sn1": {"isomer_shift_mm_per_s": 1.86, "quadrupole_splitting_mm_per_s": 0.39, "Vzz_1e21_V_per_m2": -4.66, "asymmetry": 0.24, "Vzz_axis": "along c"}, "Sn2": {"isomer_shift_mm_per_s": 1.67, "quadrupole_splitting_mm_per_s": -1.35, "Vzz_1e21_V_per_m2": 14.8, "asymmetry": 0.8, "Vzz_axis": "along b"}}, "mean_isomer_shift_mm_per_s": 1.77}, "structure": {"origin_choice": 2, "cell": {"a": 4.417, "b": 4.533, "c": 9.691}, "sites": [["Rh", "2a", 0.25, 0.25, 0.0078], ["Rh", "2a", 0.25, 0.25, 0.3331], ["In", "2b", 0.25, 0.75, 0.176], ["Sn", "2b", 0.25, 0.75, 0.4963], ["Sn", "2b", 0.25, 0.75, 0.8291]], "relaxed_in": "r²SCAN", "starting_structure": "a calculated one from the Alexandria database"}, "ground_state": {"method": "r²SCAN", "program": "dft", "energy_above_hull_meV_per_atom": 44, "magnetic_order": "none"}, "notes_on_the_results": {"notes": ["By Löwdin's projections, Sn1's valence shell holds 1.36 s and 2.51 p electrons, of which the p orbital along the axis of Vzz holds 0.87 electrons, and the two across it 0.82 each on average; Sn2's valence shell holds 1.28 s and 2.54 p electrons, of which the p orbital along the axis of Vzz holds 0.77 electrons, and the two across it 0.89 each on average. These counts move charge from anions to cations, so they compare only between sites with like neighbours, and to about 0.03 electron. In our tests an imbalance of under 0.2 electron followed the gradient poorly. In a few test crystals an s electron was worth about +3.6 mm/s of shift, and a p electron −0.4."]}, "run_times": {"this_property": ["r²SCAN single point with electric field gradients, 2 runs (10 atoms): 15 s (968 k-points) and 22 s (2,028 k-points) on 16 vCPUs (AMD EPYC).", "r²SCAN single point (10 atoms, 486 k-points): 34 s on 4 vCPUs (AMD EPYC).", "Together these used 12 vCPU-minutes."]}}